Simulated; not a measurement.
{"material": "Al0.75Sc0.25N with Ti on 18.8% of the cation sites and compensating vacancies on 6.25% of the cation sites, stress-free", "series": ["Wurtzites with 9 Ti on cation sites and 3 cation vacancies, in a cell of 48 formula units, stress-free: the host changes", "Al0.75Sc0.25N with 9 X on cation sites and 3 cation vacancies, in a cell of 48 formula units, stress-free: the element X changes", "Al0.75Sc0.25N with 3n Ti on cation sites and n cation vacancies, in a cell of 48 formula units, stress-free: the number n changes"], "method": "Plane-wave PAW DFT in our DFT code, with static nuclei, in a neutral periodic cell of 48 formula units, Al24Sc12Ti9N48. Structures were searched with the learned potential PET-MAD, which also proposed the steps, and relaxed on r²SCAN+rVV10's forces at the k-point (¼, ¼, ¼). Values in r²SCAN, PBEsol and LDA are each relaxed again in that functional, on its own lattice, and HSE06's are single points on the r²SCAN+rVV10 structures. Energies, gaps and charges are taken on four k-points that include Γ, after a search for lower electronic states, which also tries spin in the main method, and in the others if the gap is narrow. A gap is between the last filled and the first empty level there, a defect's included. The smooth cutoff is centred at 570 eV, or 510 eV in HSE06. The cell's size and c/a are free, and it keeps its hexagonal shape. The cations are in one fixed quasi-random arrangement. Coordinations are Hoppe's effective ones, with their weighted bond lengths. The dopants' and vacancies' sites aren't searched again in the reversed state, so it can differ in energy.", "known_errors": ["The checks against measurements give mean differences, for r²SCAN+rVV10 unless another method is named. Our marks were set beforehand. A value's is in brackets, and changes between compositions or stresses have to be within 50% of their size, with 80% going the right way.", "The polarisation, against the remanent one of AlScN, AlBN, AlYN, AlGdN, GaScN and ZnMgO films: 7% off on 15 values (mark 10%); the changes are 37% off; 6 of 6 go the right way. This met our marks.", "The steepest slope of a uniform reversal's energy against its polarisation, in stress-free cells, against alloy films' coercive fields: 4.0 times as large on 9 values (mark 50%). This missed our marks. In clamped AlScN it's 6 times. Films switch by nuclei and moving walls.", "That slope's relative changes, against those of coercive fields: the changes are 39% off; 12 of 14 go the right way. This met our marks.", "Barriers have no measured values. Other dopants weren't checked, nor the effects of vacancies.", "VASP's r²SCAN+rVV10 differs by 1% on 6 barriers (of 228 meV per formula unit on average).", "In undoped crystals, on 24 barriers (of 409 meV per formula unit on average), the differences from the RPA are 3% for r²SCAN+rVV10, 4% for r²SCAN, 8% for PBEsol, 4% for LDA and 2% for HSE06.", "The free path is searched twice, the second time harder, and the lower sound one is kept. ", "Our DFT code warns that the Berry phases' mesh is coarse, but 2×2×4 k-points changed 7 polarisations by 0.2% at most.", "Another quasi-random arrangement of the dopants changed 12 uniform barriers by 4% on average, and 19 meV per formula unit at most."], "doubts": ["Some of these results are doubtful; see the notes after them."], "starting_state": {"r²SCAN+rVV10": {"a_A": 3.327, "c_A": 4.713, "c_over_a": 1.416, "mean_u": 0.4313, "least_and_most_buckling_of_a_column_A": [-0.01, 0.48], "volume_per_cation_site_A3": 22.59, "by_element": {"Al": {"coordination": 4.0, "bond_A": 1.903, "bader_charge_e": 2.5}, "Ti": {"coordination": 4.1, "bond_A": 1.941, "bader_charge_e": 2.04}, "Sc": {"coordination": 4.3, "bond_A": 2.104, "bader_charge_e": 1.9}, "N": {"coordination": 3.6, "bond_A": 1.945, "bader_charge_e": -2.11}}}, "gap_eV": {"r²SCAN+rVV10": 2.03, "HSE06": 2.84}}, "uniform_reversal": {"by the layered hexagonal structure": {"motion": "Each buckled layer flattens, and buckles the other way.", "no_band_to_a_reversed_state": "In r²SCAN+rVV10 the reversed state had 2 of its 24 columns turn back. It ended with a mean buckling of 0.31 Å the reversed way, 2 columns flat, and its atoms 0.14 Å rms sideways from their sites."}}, "notes_on_the_results": {"doubts": ["In PBEsol, the wurtzite phase flattened into the non-polar layered structure. It ended with a mean buckling of 0.01 Å, 23 columns flat, and its atoms 0.13 Å rms sideways from their sites.", "In LDA, the wurtzite phase flattened into the non-polar layered structure. It ended with a mean buckling of 0.01 Å, 24 columns flat, and its atoms 0.13 Å rms sideways from their sites."]}, "run_times": ["one route's r²SCAN+rVV10 relaxations and elastic bands in our DFT code, with starts and steps from PET-MAD (93 atoms): 341 s on 8 vCPUs (AMD EPYC).", "r²SCAN+rVV10 single points in our DFT code, with a search for lower electronic states and Bader charges (93 atoms): 314 s on 16 vCPUs (AMD EPYC).", "the phases, bands and saddle relaxed again in r²SCAN, in our DFT code, with steps from PET-MAD (93 atoms): 227 s on 8 vCPUs (AMD EPYC).", "r²SCAN single points in our DFT code, with a search for lower electronic states (93 atoms): 137 s on 16 vCPUs (AMD EPYC).", "the phases, bands and saddle relaxed again in PBEsol, in our DFT code, with steps from PET-MAD (93 atoms): 236 s on 8 vCPUs (AMD EPYC).", "PBEsol single points in our DFT code, with a search for lower electronic states (93 atoms): 25 s on 16 vCPUs (AMD EPYC).", "the phases, bands and saddle relaxed again in LDA, in our DFT code, with steps from PET-MAD (93 atoms): 185 s on 8 vCPUs (AMD EPYC).", "LDA single points in our DFT code, with a search for lower electronic states (93 atoms): 68 s on 16 vCPUs (AMD EPYC).", "HSE06 single points in our DFT code, with a search for lower electronic states (93 atoms): 58 s on one H200."]}